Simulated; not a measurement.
{"formula": "Cu2MnAsO6", "space_group": "P1", "property": "Bader charges", "method": {"name": "r²SCAN+U (U = 3 eV on Cu and 1.7 eV on Mn), with Bader's analysis of the density", "program": "our DFT code", "known_error": "In our tests on over 100 crystals, our DFT code's and VASP's mean charges of an element differed by 0.01 e in the median, and by about 0.3 e at most, in perchlorates, where our DFT code's match a calculation with all the electrons."}, "notes": ["Sites are numbered by element in the order of the structure's list, and are given only where an element's atoms differ by 0.05 e or more.", "A Bader charge is not an oxidation state: in a salt it's usually smaller, and in an alloy it also counts how the atoms share the space.", "Our own script averages the atoms' charges, and gives any maximum of the density on a bond between two like atoms of a non-metal or metalloid to those atoms.", "The remaining notes are on the crystal's structure and ground state.", "In our tests on ten oxides and oxychlorides of divalent Cu, the gap in r²SCAN with a U missed measured ones by 0.4 eV on average, and was from 1.0 too narrow to 0.4 too wide.", "r²SCAN+U can choose the wrong magnetic order, or give one to a crystal that really has none.", "Where Cu is beyond divalent, the gap and the moments can be false: r²SCAN with a U gave both to LaCuO₃, whose films are paramagnetic metals (Wang et al., arXiv:2504.07369, 2025).", "With a U, an order of the d orbitals can distort a crystal far more than it really does."], "caution": "The crystal's structure or ground state is in some doubt; see the notes after the results.", "structure": {"cell": {"a": 4.856, "b": 5.146, "c": 5.15, "alpha": 114.84, "beta": 91.31, "gamma": 118.15}, "sites": [["Cu", "1a", 0, 0, 0], ["Cu", "1a", 0.496, 0.01, 0.5116], ["Mn", "1a", 0.7761, 0.5624, 0.3729], ["As", "1a", 0.2935, 0.583, 0.8885], ["O", "1a", 0.083, 0.7634, 0.1827], ["O", "1a", 0.1694, 0.7383, 0.6763], ["O", "1a", 0.408, 0.4604, 0.1375], ["O", "1a", 0.5295, 0.4757, 0.6533], ["O", "1a", 0.641, 0.0221, 0.1468], ["O", "1a", 0.9273, 0.164, 0.7247]], "relaxed_in": "r²SCAN+U (U = 3 eV on Cu and 1.7 eV on Mn)", "starting_structure": "a calculated one from the Alexandria database"}, "values": {"mean_charges_e": {"Cu": 1.25, "Mn": 1.85, "As": 2.84, "O": -1.2}, "charges_of_unlike_sites_e": {"O1": -1.15, "O2": -1.21, "O3": -1.2, "O4": -1.25, "O5": -1.2, "O6": -1.19}, "mean_basin_volumes_Å3": {"Cu": 9.0, "Mn": 8.3, "As": 6.0, "O": 11.1}}, "ground_state": {"method": "r²SCAN+U", "program": "our DFT code", "energy_above_hull_meV_per_atom": 100, "magnetic_order": "antiferromagnetic"}, "notes_on_the_results": {"notes": ["The remaining notes are on the crystal's structure and ground state.", "The crystal's relaxation began in space group R3 with 10 atoms in the primitive cell, and didn't keep that symmetry."]}, "run_times": {"this_property": ["Our DFT code, r²SCAN+U single point with Bader charges (20 atoms, 196 k-points, spin-polarised): 1.8 min on 16 vCPUs (AMD EPYC)."]}}